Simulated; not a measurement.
{"formula": "FrZnCrF6", "space_group": "Imma", "property": "a calculation that gave no result", "of": {"calculation": "magnetocrystalline anisotropy", "settings": {"functional": "r2SCAN", "self-consistent": false}}, "method": {"name": "magnetocrystalline anisotropy, for the crystal as relaxed in r²SCAN+U (U = 1 eV on Cr)", "program": "dft"}, "notes": ["The remaining notes are on the crystal's structure and ground state.", "Nearly all the compounds of Fr from which the hull is built are copies of like elements' compounds, so a missing competing phase is likelier than usual.", "In our tests on five chlorides and bromides, the gap in r²SCAN with a U was up to 1.5 eV too narrow. We have tested no fluoride, whose gap may be several eV too narrow.", "r²SCAN+U can choose the wrong magnetic order, or give one to a crystal that really has none."], "structure": {"cell": {"a": 7.33, "b": 7.333, "c": 10.456}, "sites": [["Fr", "4e", 0, 0.25, 0.6213], ["Zn", "4c", 0.25, 0.25, 0.25], ["Cr", "4a", 0, 0, 0], ["F", "4e", 0, 0.25, 0.3207], ["F", "4e", 0, 0.25, 0.9407], ["F", "16j", 0.1857, 0.0488, 0.122]], "relaxed_in": "r²SCAN+U (U = 1 eV on Cr)", "starting_structure": "a guess, made by putting other elements into another crystal's structure, with its cell estimated from like compounds, by learned potentials and a fit to DFT's volumes"}, "ground_state": {"method": "r²SCAN+U", "program": "dft", "energy_above_hull_meV_per_atom": 0, "magnetic_order": "antiferromagnetic"}, "notes_on_the_results": {"notes": ["The anisotropy is not settled, since the spins' response to spin–orbit coupling comes out unstable in second variation. Self-consistent runs, which don't need that response, weren't made. An unstable response may be the method's fault, or the calculated collinear order may be no minimum."]}, "run_times": {"this_calculation": ["r²SCAN single point with force-theorem magnetic anisotropy, stopped by an error, 3 runs (18 atoms, 48 k-points, spin-polarised): 34 to 69 s each on 16 vCPUs (Intel Xeon), summing to 2.7 min.", "r²SCAN single point (18 atoms, 48 k-points, spin-polarised): 81 s on 4 vCPUs (Intel Xeon).", "pymatgen, Ewald sums of magnetic dipoles: 2 s on 4 vCPUs (AMD EPYC).", "Together these used 48 vCPU-minutes."]}}